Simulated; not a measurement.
{"formula": "C16H14O10", "space_group": "P-1", "property": "band gap", "method": {"name": "HSE06, without phonons or spin–orbit coupling, but for the values that name the coupling", "program": "dft", "known_error": ""}, "notes": ["HSE06's band edges were sought on its k-mesh, at points where the ground state's bands lie at or near their edges, and where its own levels pointed to a narrower gap. So a place that symmetry doesn't fix is usually taken from those bands, and is only rough.", "Coordinates of k are in the reciprocal axes of the conventional cell."], "caution": "The crystal's structure or ground state is in some doubt; see the notes after the results.", "structure": {"cell": {"a": 6.083, "b": 5.791, "c": 10.896, "alpha": 91.76, "beta": 92.79, "gamma": 112.65}, "sites": [["C", "2i", 0.0141, 0.1198, 0.1651], ["C", "2i", 0.037, 0.7387, 0.6265], ["C", "2i", 0.0476, 0.9247, 0.9618], ["C", "2i", 0.0768, 0.7411, 0.7625], ["C", "2i", 0.203, 0.8226, 0.0132], ["C", "2i", 0.2266, 0.633, 0.8162], ["C", "2i", 0.2886, 0.6781, 0.9417], ["C", "2i", 0.2991, 0.4545, 0.745], ["H", "2i", 0.1304, 0.0426, 0.2107], ["H", "2i", 0.1942, 0.311, 0.5047], ["H", "2i", 0.2574, 0.852, 0.1103], ["H", "2i", 0.267, 0.8172, 0.3872], ["H", "2i", 0.4014, 0.595, 0.9854], ["H", "2i", 0.4638, 0.6918, 0.2617], ["H", "2i", 0.5198, 1.0105, 0.3669], ["O", "2i", 0.1794, 0.3325, 0.6533], ["O", "2i", 0.2036, 0.7953, 0.5589], ["O", "2i", 0.1853, 0.3149, 0.4131], ["O", "2i", 0.3792, 0.8804, 0.3236], ["O", "2i", 0.4906, 0.4305, 0.7917]], "relaxed_in": "r²SCAN+rVV10", "starting_structure": "a measured one from the Crystallography Open Database"}, "values": {"band_gap_eV": 3.34, "gap_type": "indirect", "valence_top_at": "zone-boundary point k = (0, 0, 0.5)", "conduction_bottom_at": "zone-boundary point k = (−0.5, 0.5, 0.5)", "least_direct_gap_eV": 3.62, "least_direct_gap_at": "near k = (0.46, 0.1, −0.18)", "band_gap_with_spin_orbit_eV": 3.34}, "ground_state": {"method": "r²SCAN+rVV10", "program": "dft", "energy_above_hull_meV_per_atom": 139, "band_gap_eV": 2.68, "magnetic_order": "none"}, "notes_on_the_results": {"notes": ["Spin–orbit coupling doesn't change the gap in r²SCAN on this structure, and so is taken not to change HSE06's.", "The remaining notes are on the crystal's structure and ground state.", "The crystal's relaxation moved far from the starting structure.", "Its volume ends 9% smaller and its cell's b ends 13% shorter than in the measured structure from which it began. The calculation leaves out thermal and zero-point expansion."]}, "run_times": {"this_property": ["HSE06 single point with band energies (40 atoms, 32 k-points, bands at 6 k-points): 23 s on 16 vCPUs (AMD EPYC).", "r²SCAN single point, 2 runs (40 atoms): 5 s (32 k-points) and 14 s (120 k-points) on 16 vCPUs (AMD EPYC).", "r²SCAN single point with band energies, 2 runs (40 atoms, 32 k-points): 12 s (bands at 53 k-points) and 14 s (bands at 111 k-points) on 16 vCPUs (AMD EPYC).", "r²SCAN+SOC single point with band energies (40 atoms, 32 k-points, with a search for the band edges over many further k-points): 19 s on 16 vCPUs (AMD EPYC).", "Together these used 23 vCPU-minutes.", "Of these, the runs added for a study of the band edges with spin–orbit coupling (methods run: r²SCAN, r²SCAN+SOC) used 17 vCPU-minutes.", "A calculation may also rest on runs that weren't added for it."]}}